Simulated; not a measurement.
{"formula": "Ag2HgGeTe2Se2", "space_group": "C2", "property": "infrared spectrum", "method": {"name": "r²SCAN+rVV10, from the harmonic vibrations at Γ and the Born charges, with the response to a field in r²SCAN", "program": "dft", "known_error": "In our tests of r²SCAN on 200 measured infrared and Raman lines of 41 crystals, half of the frequencies were within 1.6% and nine in ten within 7%, soft ones worst, but no intensity was compared with a measurement."}, "notes": ["By symmetry, the optical modes are 10A + 11B, seen in both Raman and infrared spectra.", "Only a few kinds of bond are examined in naming a mode's motion, so it may also stretch others.", "The lines are at their harmonic, transverse frequencies. Stability away from Γ wasn't calculated. Intensities are areas, averaged over directions and for a mole of the formula as it's written. A relative one has the largest as 100. Brackets give the direction of the field that is absorbed. Only the main shares of the kinetic energy are given.", "The remaining notes are on the crystal's structure and ground state.", "The ground state's two gaps alone don't show whether spin–orbit coupling has inverted the bands.", "r²SCAN+rVV10 puts Cu's and Ag's filled d levels too high, so such a compound's gap is typically 0.6 to 1.1 eV too narrow, and can close."], "caution": "Some of these results are doubtful; see the notes after them.", "structure": {"cell": {"a": 13.499, "b": 6.108, "c": 6.079, "beta": 115.28}, "sites": [["Ag", "4c", 0.2451, 0, 0.2891], ["Hg", "2a", 0, 0.4065, 0], ["Ge", "2b", 0, 0.9214, 0.5], ["Te", "4c", 0.1357, 0.1824, 0.8364], ["Se", "4c", 0.1112, 0.7208, 0.3556]], "relaxed_in": "r²SCAN+rVV10", "starting_structure": "a calculated one from the Open Quantum Materials Database"}, "values": {"infrared_active_lines": 21, "strongest_line_cm-1": null}, "ground_state": {"method": "r²SCAN+rVV10", "program": "dft", "energy_above_hull_meV_per_atom": 32, "magnetic_order": "none"}, "notes_on_the_results": {"notes": ["In r²SCAN+rVV10 the least direct gap is only 0.23 eV, under our limit of 0.3 eV, below which the response to a field may not be converged. So the spectrum's numbers are only as calculated, and none but the number of lines counts as a value.", "The second strongest line, at 266 cm⁻¹, is 89% as strong as the strongest, so a small error could make them change places.", "The Born charges, as means over directions and each element's atoms, are 1.15 for Ag, 2.91 for Hg, 2.64 for Ge, −1.56 for Te and −2.37 for Se. A line's dipole needn't follow from the mean Born charges, since their principal values run from 2.22 to 3.45 for Hg, from −2.31 to −0.78 for Te and from −3.73 to −1.45 for Se.", "The lowest frequency is too near zero to tell whether the crystal would distort, since for such a vibration a real one under 20 cm⁻¹ can't be told from an imaginary one.", "The highest longitudinal wave lies at 274 cm⁻¹.", "Spin–orbit coupling may invert the bands, and these values, which leave it out, could then be far off.", "The remaining notes are on the crystal's structure and ground state.", "The crystal's relaxation moved far from the starting structure."]}, "run_times": {"this_property": ["r²SCAN+rVV10 finite-difference Γ-point phonons with their ground state, 2 runs (8 atoms): 4.4 min (200 k-points) and 14 min (720 k-points) on 16 vCPUs (AMD EPYC).", "r²SCAN DFPT permittivity and Born charges with their ground state (8 atoms, 200 k-points, 10×10×10 k-mesh for the density and further k-points of its own for the field's response): 3.3 min on 16 vCPUs (AMD EPYC).", "Together these used 5.9 vCPU-hours."]}}